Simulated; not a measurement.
{"material": "Hf0.5Zr0.5O2 with Gd on 6.25% of the cation sites, Ge on 3.12% of the cation sites and compensating vacancies on 1.56% of the O sites, stress-free", "series": ["Hf0.5Zr0.5O2 with 2 X on cation sites, 1 Ge on cation sites and 1 anion vacancy, in a cell of 32 formula units, stress-free: the element X changes", "Hf0.5Zr0.5O2 with 2 Gd on cation sites, 1 X on cation sites and 1 anion vacancy, in a cell of 32 formula units, stress-free: the element X changes", "Fluorite oxides with 2 Gd on cation sites, 1 Ge on cation sites and 1 anion vacancy, in a cell of 32 formula units, stress-free: the host changes", "Hf0.5Zr0.5O2 with 2n Gd on cation sites, n Ge on cation sites and n anion vacancies, in a cell of 32 formula units, stress-free: the number n changes"], "method": "Plane-wave PAW DFT in our DFT code, with static nuclei, in a neutral periodic cell of 32 formula units, Zr15Hf14Gd2GeO63. Structures were searched with the learned potential PET-MAD, which also proposed the steps, and relaxed on r²SCAN+rVV10's forces at the k-point (¼, ¼, ¼). Values in r²SCAN, PBEsol and LDA are each relaxed again in that functional, on its own lattice, and HSE06's are single points on the r²SCAN+rVV10 structures. Energies, gaps and charges are taken on four k-points that include Γ, after a search for lower electronic states, which also tries spin in the main method, and in the others if the gap is narrow. A gap is between the last filled and the first empty level there, a defect's included. The smooth cutoff is centred at 570 eV, or 510 eV in HSE06. The cell's edges are free and its angles held. The polar phase's long axis is a, its polar and spacer layers alternate along b, and its polar axis is c. Space groups are those of the pure oxides. The starting state was tested for a plateau by relaxing its atoms further, towards 0.001 eV/Å, and then its cell if they moved, and any fall of over 0.5 meV per formula unit was kept. The reversed states and any minimum on a route weren't tested so. The cations are in one fixed quasi-random arrangement. The 4f shell of Gd is held in the core. VASP 6.6.1 repeated the r²SCAN+rVV10 points at (¼, ¼, ¼) and 600 eV. Coordinations are Hoppe's effective ones, with their weighted bond lengths. The dopants' and vacancies' sites aren't searched again in the reversed state, so it can differ in energy. Uniform reversal is a climbing elastic band on which the rows of anions along c are held in step, as is the ions' net shift along a and b. The atoms are otherwise free. A barrier is its top over the starting state. That top wasn't tested for a second unstable direction, so a lower way may lie beside it. The polarisation is half the charge that a reversal moves along c, by Berry phases. Those phases, and the images' and the reversed state's energies, are at (¼, ¼, ¼). The steepest slope is the field along c at which the band's own path would run downhill throughout. Nothing is relaxed in a field, so it only estimates the intrinsic coercive field. Real films switch by nuclei and moving walls, at lower fields. The free path holds no atoms, and its barrier depends on the cell's size. It was searched with PET-MAD, on which its way between the saddles rests. The other methods have only the saddle that is highest in the main one.", "known_errors": ["The checks against measurements give mean differences, for r²SCAN+rVV10 unless another method is named. Our marks were set beforehand. A value's is in brackets, and changes between compositions or stresses have to be within 50% of their size, with 80% going the right way.", "The polarisation by the tetragonal route, against spontaneous ones inferred from Y-doped HfO2 films: 12% off on 3 values (mark 20%). This met our marks.", "That polarisation, against √3 times the remanent one of (111) HfO2 films with Ce, Y or Zr: 2.1 times as large on 5 values (mark 20%); the changes are 46% off; 2 of 2 go the right way. This missed our marks. A remanent value counts only the part of a film that is polar and switches.", "The steepest slope of a uniform reversal's energy against its polarisation, on the route where it's least, against the coercive fields along c of (111) HfO2 films with Ce, Y or Zr: 7.7 times as large on 5 values (mark 50%). This missed our marks. Films switch by nuclei and moving walls.", "Barriers have no measured values. Other dopants weren't checked, nor the effects of vacancies or strain.", "VASP's r²SCAN+rVV10 differs by 4% on 22 barriers (of 74 meV per formula unit on average).", "In undoped crystals, on 24 barriers (of 106 meV per formula unit on average), the differences from the RPA are 5% for r²SCAN+rVV10, 7% for r²SCAN, 5% for PBEsol, 9% for LDA and 12% for HSE06.", "The free path is searched twice, the second time harder, and the lower sound one is kept. ", "Our DFT code warns that the Berry phases' mesh is coarse, but 2×2×4 k-points changed 15 polarisations by 0.3% at most.", "Another quasi-random arrangement of the dopants changed 48 uniform barriers by 11% on average, and 37 meV per formula unit at most."], "starting_state": {"r²SCAN+rVV10": {"a_b_c_A": [5.258, 5.064, 5.094], "volume_per_cation_site_A3": 33.91, "by_element": {"Gd": {"coordination": 6.8, "bond_A": 2.295, "bader_charge_e": 2.21}, "Hf": {"coordination": 6.6, "bond_A": 2.128, "bader_charge_e": 2.73}, "Zr": {"coordination": 6.6, "bond_A": 2.141, "bader_charge_e": 2.69}, "Ge": {"coordination": 4.0, "bond_A": 1.809, "bader_charge_e": 2.48}, "O": {"coordination": 3.2, "bond_A": 2.121, "bader_charge_e": -1.35}}, "mean_anion_shifts_from_fluorite_A": {"tetragonal_along_a": 0.333, "polar_along_c": 0.249, "antipolar_along_c": 0.237}}, "gap_eV": {"r²SCAN+rVV10": 4.11, "HSE06": 5.22}}, "uniform_reversal": {"by the tetragonal structure": {"motion": "The threefold oxygens go back through their fluorite sites, and the same layers end polar.", "barrier_meV_per_formula_unit": {"r²SCAN+rVV10": 39.4, "r²SCAN": 39.5, "PBEsol": 37.5, "HSE06": 38.5, "r²SCAN+rVV10 in VASP": 40.1}, "polarisation_uC_per_cm2": {"r²SCAN+rVV10": 45.0, "r²SCAN": 43.4, "PBEsol": 46.2, "LDA": 47.8}, "steepest_slope_as_a_field_there_and_back_MV_per_cm": {"r²SCAN+rVV10": [7.8, 6.0], "r²SCAN": [7.7, 5.9], "PBEsol": [7.8, 6.1], "LDA": [9.8, 7.1]}, "reversed_state's_energy_meV_per_formula_unit": {"r²SCAN+rVV10": 23.3, "r²SCAN": 23.0, "PBEsol": 20.7, "LDA": 22.2}, "r²SCAN+rVV10": {"band": "It began as a straight one by the undistorted tetragonal structure, since a band by way of the relaxed tetragonal minimum was higher.", "anions'_mean_travel_against_the_cations_A": 0.491, "effective_charge_of_an_anion_over_that_travel_e": -1.97, "images": {"charge_switched_uC_per_cm2": [0.0, 5.8, 11.8, 18.6, 26.3, 35.0, 46.9, 56.3, 64.4, 70.9, 78.5, 84.4, 90.0], "energy_meV_per_formula_unit": [0.0, 4.6, 14.2, 21.8, 21.4, 14.0, 12.3, 24.0, 35.6, 39.3, 34.2, 26.8, 23.3], "largest_force_left_eV_per_A": 0.07}}, "top": {"r²SCAN+rVV10": {"a_b_c_A": [5.234, 5.086, 5.091], "volume_per_cation_site_A3": 33.88, "by_element": {"Gd": {"coordination": 7.2, "bond_A": 2.32, "bader_charge_e": 2.22}, "Hf": {"coordination": 6.3, "bond_A": 2.122, "bader_charge_e": 2.73}, "Zr": {"coordination": 6.3, "bond_A": 2.135, "bader_charge_e": 2.69}, "Ge": {"coordination": 4.8, "bond_A": 1.872, "bader_charge_e": 2.49}, "O": {"coordination": 3.1, "bond_A": 2.122, "bader_charge_e": -1.36}}, "mean_anion_shifts_from_fluorite_A": {"tetragonal_along_a": 0.293, "polar_along_c": -0.129, "antipolar_along_c": -0.107}}, "gap_eV": {"r²SCAN+rVV10": 4.12, "HSE06": 5.24}}}, "with the layers changing roles": {"motion": "The spacer layers turn polar as the polar ones turn into spacers. Halfway is the Pbcn structure, or the tetragonal one where the antipolar shift vanishes.", "barrier_meV_per_formula_unit": {"r²SCAN+rVV10": 38.2, "r²SCAN": 36.4, "PBEsol": 37.0, "HSE06": 34.1, "r²SCAN+rVV10 in VASP": 39.2}, "polarisation_uC_per_cm2": {"r²SCAN+rVV10": 45.7, "r²SCAN": 44.0, "PBEsol": 46.6, "LDA": 48.5}, "steepest_slope_as_a_field_there_and_back_MV_per_cm": {"r²SCAN+rVV10": [7.5, 6.1], "r²SCAN": [7.6, 5.2], "PBEsol": [7.4, 6.5], "LDA": [9.3, 7.8]}, "reversed_state's_energy_meV_per_formula_unit": {"r²SCAN+rVV10": 23.0, "r²SCAN": 22.4, "PBEsol": 21.0, "LDA": 23.9}, "antipolar_shift_near_halfway_A": {"r²SCAN+rVV10": 0.02, "r²SCAN": 0.03, "PBEsol": 0.03, "LDA": 0.02}, "r²SCAN+rVV10": {"anions'_mean_travel_against_the_cations_A": 0.502, "effective_charge_of_an_anion_over_that_travel_e": -1.96, "images": {"charge_switched_uC_per_cm2": [0.0, 2.0, 5.5, 9.8, 15.3, 22.3, 31.4, 41.0, 51.5, 61.2, 67.9, 73.4, 80.3, 86.1, 91.5], "energy_meV_per_formula_unit": [0.0, 0.7, 4.1, 10.7, 18.5, 22.3, 17.1, 9.3, 15.4, 28.6, 36.2, 38.1, 34.3, 27.1, 23.0], "largest_force_left_eV_per_A": 0.04}}, "top": {"r²SCAN+rVV10": {"a_b_c_A": [5.247, 5.093, 5.095], "volume_per_cation_site_A3": 34.04, "by_element": {"Gd": {"coordination": 7.0, "bond_A": 2.312, "bader_charge_e": 2.22}, "Hf": {"coordination": 6.4, "bond_A": 2.123, "bader_charge_e": 2.73}, "Zr": {"coordination": 6.3, "bond_A": 2.131, "bader_charge_e": 2.69}, "Ge": {"coordination": 4.0, "bond_A": 1.811, "bader_charge_e": 2.46}, "O": {"coordination": 3.1, "bond_A": 2.115, "bader_charge_e": -1.36}}, "mean_anion_shifts_from_fluorite_A": {"tetragonal_along_a": 0.305, "polar_along_c": -0.146, "antipolar_along_c": 0.139}}, "gap_eV": {"r²SCAN+rVV10": 4.14, "HSE06": 5.25}}}, "across the cation planes": {"motion": "The threefold oxygens go on through a plane of cations, by the Pbcm structure. That moves charge the opposite way to the other two routes.", "barrier_meV_per_formula_unit": {"r²SCAN+rVV10": 138.3, "r²SCAN": 150.2, "PBEsol": 138.2, "LDA": 134.6, "HSE06": 168.3, "r²SCAN+rVV10 in VASP": 141.1}, "polarisation_uC_per_cm2": {"r²SCAN+rVV10": 69.5, "r²SCAN": 70.4, "PBEsol": 69.0, "LDA": 69.4}, "steepest_slope_as_a_field_there_and_back_MV_per_cm": {"r²SCAN+rVV10": [19.9, 17.9], "r²SCAN": [17.8, 23.6], "PBEsol": [19.4, 17.9], "LDA": [20.1, 18.6]}, "reversed_state's_energy_meV_per_formula_unit": {"r²SCAN+rVV10": 10.6, "r²SCAN": 10.8, "PBEsol": 8.6, "LDA": 9.0}, "r²SCAN+rVV10": {"anions'_mean_travel_against_the_cations_A": 0.742, "effective_charge_of_an_anion_over_that_travel_e": -2.02, "images": {"charge_switched_uC_per_cm2": [0.0, 7.1, 16.7, 32.2, 51.7, 75.5, 92.9, 108.7, 121.7, 131.3, 139.1], "energy_meV_per_formula_unit": [0.0, 9.9, 47.7, 86.8, 121.5, 138.3, 126.0, 94.0, 55.4, 20.7, 10.6], "largest_force_left_eV_per_A": 0.07}}, "top": {"r²SCAN+rVV10": {"a_b_c_A": [5.275, 5.005, 5.017], "volume_per_cation_site_A3": 33.11, "by_element": {"Gd": {"coordination": 6.8, "bond_A": 2.308, "bader_charge_e": 2.19}, "Hf": {"coordination": 6.2, "bond_A": 2.116, "bader_charge_e": 2.71}, "Zr": {"coordination": 6.2, "bond_A": 2.133, "bader_charge_e": 2.67}, "Ge": {"coordination": 4.7, "bond_A": 1.845, "bader_charge_e": 2.48}, "O": {"coordination": 3.1, "bond_A": 2.108, "bader_charge_e": -1.35}}, "mean_anion_shifts_from_fluorite_A": {"tetragonal_along_a": 0.371, "polar_along_c": 0.642, "antipolar_along_c": 0.64}}, "gap_eV": {"r²SCAN+rVV10": 3.91, "HSE06": 5.02}}}}, "easiest_uniform_route": {"r²SCAN+rVV10": "with the layers changing roles or by the tetragonal structure (within 2 meV)", "r²SCAN": "with the layers changing roles", "PBEsol": "with the layers changing roles or by the tetragonal structure (within 2 meV)", "HSE06": "with the layers changing roles", "r²SCAN+rVV10 in VASP": "with the layers changing roles or by the tetragonal structure (within 2 meV)"}, "lowest_free_path_found": {"search": "PET-MAD relaxed 14 paths, towards 3 reversed states. The one that was kept, by its r²SCAN+rVV10 top, began as the route by the tetragonal structure, taken as a moving front. It has 3 high summits in PET-MAD, of which r²SCAN+rVV10 refined 1.", "barrier_meV_per_formula_unit": {"r²SCAN+rVV10": 29.8, "r²SCAN": 28.8, "LDA": 28.3, "HSE06": 27.8, "r²SCAN+rVV10 in VASP": 30.3}, "r²SCAN+rVV10": {"barrier_eV_per_cell": 0.95, "barrier_over_the_lowest_uniform_one": 0.78, "rows_of_oxygen_at_the_top": {"under a fifth of the way": 0, "on their way": 2, "over four fifths of the way": 6}}, "top": {"r²SCAN+rVV10": {"a_b_c_A": [5.253, 5.082, 5.09], "volume_per_cation_site_A3": 33.97, "by_element": {"Gd": {"coordination": 6.9, "bond_A": 2.31, "bader_charge_e": 2.21}, "Hf": {"coordination": 6.5, "bond_A": 2.127, "bader_charge_e": 2.73}, "Zr": {"coordination": 6.4, "bond_A": 2.135, "bader_charge_e": 2.69}, "Ge": {"coordination": 4.2, "bond_A": 1.838, "bader_charge_e": 2.49}, "O": {"coordination": 3.2, "bond_A": 2.123, "bader_charge_e": -1.36}}, "mean_anion_shifts_from_fluorite_A": {"tetragonal_along_a": 0.324, "polar_along_c": -0.194, "antipolar_along_c": -0.184}}, "gap_eV": {"r²SCAN+rVV10": 4.09, "HSE06": 5.2}}}, "changes": {"from": "Hf0.5Zr0.5O2, stress-free", "the barrier to uniform reversal by the tetragonal structure, in meV per formula unit": {"r²SCAN+rVV10": -22.8, "PBEsol": -21.7, "HSE06": -20.9, "methods_agree_on_the_sign": "yes"}, "the barrier to uniform reversal with the layers changing roles, in meV per formula unit": "Not compared, as the two cases' bands pass by different structures halfway.", "the barrier to uniform reversal across the cation planes, in meV per formula unit": {"r²SCAN+rVV10": -9.9, "r²SCAN": -11.6, "PBEsol": -14.2, "LDA": -13.7, "HSE06": -13.2, "methods_agree_on_the_sign": "yes"}, "the barrier on the lowest free path found, in meV per formula unit": {"methods_agree_on_the_sign": "yes", "note": "The two paths lead to different reversed states, by different routes, which the methods can rank differently."}, "the polarisation that reverses by the tetragonal structure, in μC/cm²": {"r²SCAN+rVV10": -8.8, "r²SCAN": -8.6, "PBEsol": -8.3, "LDA": -8.9, "methods_agree_on_the_sign": "yes"}, "the polarisation that reverses across the cation planes, in μC/cm²": {"r²SCAN+rVV10": 2.2, "r²SCAN": 1.9, "PBEsol": 2.0, "LDA": 2.7, "methods_agree_on_the_sign": "yes"}}, "r²SCAN+rVV10_structure_at_the_top_with_the_layers_changing_roles": {"cell_A": [[10.494, 0.0, 0.0], [0.0, 10.187, 0.0], [0.0, 0.0, 10.19]], "fractional_positions": {"Gd": "0.0033 0.0034 0.0194; 0.5035 0.4945 0.5239", "Hf": "0.0171 0.9973 0.5311; 0.9888 0.2571 0.7713; 0.0141 0.5054 0.5242; 0.9902 0.7664 0.2824; 0.2654 0.2487 0.5247; 0.2528 0.7462 0.5179; 0.4955 0.2510 0.2793; 0.4933 0.2560 0.7770; 0.5130 0.4975 0.0295; 0.4958 0.7522 0.2744; 0.7345 0.9932 0.7783; 0.7630 0.2579 0.0297; 0.7619 0.2581 0.5335; 0.7594 0.7607 0.0325", "Zr": "0.9841 0.2534 0.2826; 0.9878 0.5183 0.0052; 0.9864 0.7606 0.7745; 0.2375 0.0034 0.2733; 0.2428 0.9895 0.7750; 0.2686 0.2507 0.0151; 0.2428 0.4964 0.7808; 0.2614 0.7580 0.0329; 0.5113 0.9957 0.0270; 0.5041 0.9929 0.5240; 0.4869 0.7531 0.7750; 0.7411 0.0004 0.2806; 0.7440 0.4977 0.2804; 0.7365 0.4921 0.7782; 0.7599 0.7580 0.5290", "Ge": "0.2474 0.5005 0.2617", "O": "0.1581 0.1420 0.1386; 0.0883 0.1241 0.3844; 0.1782 0.0925 0.6133; 0.0968 0.1185 0.8565; 0.1472 0.3874 0.3511; 0.1072 0.3526 0.6347; 0.1378 0.3737 0.9208; 0.1650 0.5803 0.1268; 0.0879 0.6401 0.3937; 0.1734 0.5904 0.6165; 0.0823 0.6073 0.8571; 0.1175 0.8591 0.1557; 0.1465 0.8836 0.4045; 0.1087 0.8543 0.6474; 0.1427 0.8602 0.8979; 0.4174 0.1497 0.1219; 0.3442 0.1183 0.3837; 0.4226 0.1473 0.6212; 0.3422 0.1376 0.8731; 0.3470 0.3957 0.1576; 0.3924 0.3539 0.4050; 0.3524 0.3745 0.6609; 0.3964 0.3825 0.9056; 0.4217 0.6519 0.1168; 0.3321 0.6160 0.3614; 0.4034 0.6520 0.6281; 0.3287 0.6400 0.8798; 0.3600 0.8950 0.1500; 0.3954 0.8583 0.4043; 0.3549 0.8883 0.6451; 0.3899 0.8812 0.9022; 0.6664 0.1058 0.1198; 0.5840 0.1024 0.3705; 0.6737 0.1014 0.6185; 0.5840 0.1030 0.8690; 0.6087 0.3629 0.1506; 0.6510 0.3580 0.3953; 0.6175 0.3553 0.6562; 0.6411 0.3624 0.9041; 0.6739 0.6008 0.1162; 0.5932 0.6107 0.3626; 0.6705 0.6158 0.6332; 0.5781 0.6015 0.8717; 0.6083 0.8618 0.1501; 0.6457 0.8654 0.4003; 0.6050 0.8668 0.6524; 0.6390 0.8615 0.9027; 0.9062 0.1581 0.1312; 0.8336 0.1517 0.3730; 0.9225 0.1491 0.6187; 0.8366 0.1385 0.8748; 0.8724 0.3983 0.1459; 0.8974 0.3915 0.4022; 0.8608 0.3916 0.6498; 0.8879 0.3790 0.8968; 0.9236 0.6608 0.1236; 0.8377 0.6489 0.3729; 0.9190 0.6456 0.6239; 0.8402 0.6274 0.8907; 0.8528 0.8888 0.1550; 0.8965 0.8967 0.4016; 0.8596 0.8909 0.6493; 0.8784 0.8750 0.8952"}}, "run_times": ["tighter r²SCAN+rVV10 relaxations of the phases in our DFT code, 12 runs (95 atoms): 57 to 138 s each on 8 vCPUs (AMD EPYC, Intel Xeon).", "one route's r²SCAN+rVV10 relaxations and elastic bands in our DFT code, with starts and steps from PET-MAD, 4 runs (95 atoms): 689 to 5,193 s each on 8 vCPUs (AMD EPYC, Intel Xeon).", "a search for paths with PET-MAD, and its r²SCAN+rVV10 saddles in our DFT code, 2 runs (95 atoms): 910 to 1,880 s each on 16 vCPUs (Intel Xeon).", "r²SCAN+rVV10 single points in our DFT code, with a search for lower electronic states and Bader charges (95 atoms): 1,945 s on 8 vCPUs (AMD EPYC).", "the phases, bands and saddle relaxed again in r²SCAN, in our DFT code, with steps from PET-MAD (95 atoms): 1,975 s on 8 vCPUs (Intel Xeon).", "tighter r²SCAN relaxations of the phases in our DFT code (95 atoms): 361 s on 8 vCPUs (Intel Xeon).", "r²SCAN single points in our DFT code, with a search for lower electronic states (95 atoms): 684 s on 8 vCPUs (AMD EPYC).", "the phases, bands and saddle relaxed again in PBEsol, in our DFT code, with steps from PET-MAD (95 atoms): 1,684 s on 8 vCPUs (AMD EPYC).", "tighter PBEsol relaxations of the phases in our DFT code (95 atoms): 269 s on 8 vCPUs (AMD EPYC).", "PBEsol single points in our DFT code, with a search for lower electronic states (95 atoms): 1,210 s on 8 vCPUs (Intel Xeon).", "the phases, bands and saddle relaxed again in LDA, in our DFT code, with steps from PET-MAD (95 atoms): 2,388 s on 8 vCPUs (Intel Xeon).", "tighter LDA relaxations of the phases in our DFT code (95 atoms): 225 s on 8 vCPUs (Intel Xeon).", "LDA single points in our DFT code, with a search for lower electronic states (95 atoms): 761 s on 8 vCPUs (Intel Xeon).", "HSE06 single points in our DFT code, with a search for lower electronic states (95 atoms): 6,208 s on 16 vCPUs (Intel Xeon).", "r²SCAN+rVV10 single points in our DFT code, with a search for lower electronic states and Berry phases (95 atoms): 2,594 s on 8 vCPUs (AMD EPYC).", "r²SCAN single points in our DFT code, with a search for lower electronic states and Berry phases (95 atoms): 3,804 s on 8 vCPUs (Intel Xeon).", "PBEsol single points in our DFT code, with a search for lower electronic states and Berry phases (95 atoms): 1,503 s on 8 vCPUs (AMD EPYC).", "LDA single points in our DFT code, with a search for lower electronic states and Berry phases (95 atoms): 1,830 s on 8 vCPUs (Intel Xeon).", "r²SCAN+rVV10 single points in our DFT code, with a search for lower electronic states, 2 runs (95 atoms): 257 to 266 s each on 8 vCPUs (Intel Xeon)."]}